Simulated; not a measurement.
{"formula": "RbGdHgSe3", "space_group": "Cmcm", "property": "effective masses", "method": {"name": "r²SCAN+rVV10 without spin–orbit coupling or phonons, as the bare bands' conductivity masses, averaged over each edge's carriers at 300 K", "program": "The DFT code and BoltzTraP2 26.3.1", "known_error": "We have no test on magnets, whose masses depend strongly on the functional."}, "notes": ["A carrier's mass is the harmonic mean over directions.", "The distance to the next band is the least at one k-point, among the states within 0.1 eV of the edge.", "Spin–orbit coupling on its heavy atoms can change the masses markedly.", "The moments are held in their order, which a real crystal may have lost at 300 K. Another order, even of nearly the same energy, can halve or double a heavy mass.", "The remaining notes are on the crystal's structure and ground state.", "The gap in r²SCAN+rVV10 is typically 20 to 30% too narrow, by our tests.", "r²SCAN+rVV10 can choose the wrong magnetic order, or give one to a crystal that really has none."], "values": {"electron_mass_mₑ": 0.28, "electron_masses_by_direction_mₑ": {"along a": 0.23, "along c": 0.25, "along b": 0.41}, "electron_density_of_states_mass_mₑ": 0.27, "effective_density_of_conduction_states_at_300_K_per_cm3": 3.5e+18, "distance_to_the_next_conduction_band_of_its_spin_eV": 0.57, "hole_mass_mₑ": 0.78, "hole_masses_by_direction_mₑ": {"along a": 0.34, "along c": 1.8, "along b": 2.8}, "hole_density_of_states_mass_mₑ": 1.1, "effective_density_of_valence_states_at_300_K_per_cm3": 2.9e+19, "distance_to_the_next_valence_band_of_its_spin_eV": 0.03}, "structure": {"cell": {"a": 4.255, "b": 15.072, "c": 11.068}, "sites": [["Rb", "4c", 0, 0.254, 0.25], ["Gd", "4a", 0, 0, 0], ["Hg", "4c", 0, 0.5462, 0.25], ["Se", "4c", 0, 0.9326, 0.25], ["Se", "8f", 0, 0.3708, 0.5446]], "relaxed_in": "r²SCAN+rVV10", "starting_structure": "a calculated one, made by putting other elements into a structure from the Materials Project or the Crystallography Open Database and relaxing it with the learned potential PET-OMat"}, "ground_state": {"method": "r²SCAN+rVV10", "program": "dft", "energy_above_hull_meV_per_atom": 4, "magnetic_order": "antiferromagnetic"}, "notes_on_the_results": {"notes": ["The magnetic cell is twice as large as the crystal's primitive cell. That folds the bands, so the next band can be the same one, brought from another wavevector."]}, "run_times": {"this_property": ["r²SCAN+rVV10 single point with band energies, 6 runs (24 atoms, 72 k-points, spin-polarised): from 80 s (bands at 32 k-points) to 8.1 min (bands at 320 k-points) on 16 vCPUs (Intel Xeon), summing to 28 min.", "BoltzTraP2, band interpolation and Boltzmann transport (24 atoms, 10 bands, 540 irreducible k-points): 27 s on 4 vCPUs (Intel Xeon).", "Together these used 7.4 vCPU-hours."]}}